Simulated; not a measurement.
{"formula": "Sr2PtAuN", "space_group": "P4/mmm", "property": "band gap", "method": {"name": "HSE06, without phonons or spin–orbit coupling, but for the values that name the coupling", "program": "dft", "known_error": "In our tests HSE06 closed several narrow gaps, of up to 0.3 eV, and an optical one of 0.75 eV. A zero can also be false where the real crystal has a lower symmetry."}, "notes": ["The calculation keeps the crystal's symmetry, so it could miss a gap that needs orbitals or charges to order, or atoms to pair."], "values": {"band_gap_eV": 0.0, "band_gap_with_spin_orbit_eV": 0.0}, "structure": {"cell": {"a": 5.383, "c": 3.843}, "sites": [["Sr", "2e", 0, 0.5, 0.5], ["Pt", "1a", 0, 0, 0], ["Au", "1c", 0.5, 0.5, 0], ["N", "1b", 0, 0, 0.5]], "relaxed_in": "r²SCAN", "starting_structure": "a calculated one from the Alexandria database"}, "ground_state": {"method": "r²SCAN", "program": "dft", "energy_above_hull_meV_per_atom": 33, "band_gap_eV": 0.0, "band_gap_with_spin_orbit_eV": 0.0, "magnetic_order": "none"}, "notes_on_the_results": {"notes": ["When HSE06 is made self-consistent with spin–orbit coupling, there is still no gap."]}, "run_times": {"this_property": ["HSE06 single point with band energies (5 atoms, 175 k-points, bands at 9 k-points): 18 s on 16 vCPUs (AMD EPYC).", "HSE06 single point (5 atoms, 175 k-points): 13 s on 16 vCPUs (AMD EPYC).", "r²SCAN+SOC single point with band energies (5 atoms, 216 k-points, with a search for the band edges over many further k-points): 9 s on 16 vCPUs (AMD EPYC).", "HSE06+SOC single point with band energies (5 atoms, 175 k-points, bands at 4 k-points): 88 s on 16 vCPUs (AMD EPYC).", "Together these used 34 vCPU-minutes."]}}